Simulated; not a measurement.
{"formula": "BaSr2In2O6", "space_group": "I4/mmm", "property": "elastic stiffness", "method": {"name": "r²SCAN, from the stresses under small strains with the atoms relaxed, at 0 K", "program": "dft", "known_error": "In our tests of r²SCAN on semiconductors and insulators without moments, the bulk modulus was typically 6% from the measured one (167 crystals), and the shear modulus 4%, mostly too high (57)."}, "notes": ["The remaining notes are on the crystal's structure and ground state.", "Another structure of this formula, one from the Materials Project in space group I4mm, lies 40 meV per atom below the crystal.", "The gap of an oxide of Zn, Cd, In or tetravalent Sn in r²SCAN is often half the real one."], "caution": "Some of these results are doubtful; see the notes after them.", "values": {"bulk_modulus_GPa": null, "shear_modulus_GPa": null, "young_modulus_GPa": null, "poisson_ratio": null, "elastically_stable": null, "elastic_constants_GPa": null, "density_g_per_cm3": 5.84}, "structure": {"cell": {"a": 4.158, "c": 20.991}, "sites": [["Ba", "2a", 0, 0, 0], ["Sr", "4e", 0, 0, 0.1842], ["In", "4e", 0, 0, 0.3939], ["O", "4e", 0, 0, 0.2962], ["O", "8g", 0, 0.5, 0.0875]], "relaxed_in": "r²SCAN", "starting_structure": "a calculated one from the Open Quantum Materials Database"}, "ground_state": {"method": "r²SCAN", "program": "dft", "energy_above_hull_meV_per_atom": 86, "magnetic_order": "none"}, "notes_on_the_results": {"notes": ["Two cells with opposite strains lie on average 0.20 meV per atom lower than they would if their stress were linear in the strain, so the stresses give no reliable elastic constants. That happens where the structure is a shallow saddle at 0 K, so that a small strain of either sign tips its atoms off their places.", "A linear fit to the stresses all the same gives, in GPa, C₁₁ = 121, C₁₂ = 120, C₁₃ = 60.4, C₃₃ = 169, C₄₄ = 23.4, C₆₆ = 63.7 (atoms relaxed under strains of about 1%, x along a and y in the plane of a and b). Hill's mean of those gives a bulk modulus of 99.1 GPa and a shear modulus of 18.2 GPa. These numbers may be far off, and don't count as results."]}, "run_times": {"this_property": ["r²SCAN relaxation in a fixed cell for the elastic constants, 2 runs (11 atoms, 100 k-points, 7 steps): 19 to 23 s each on 16 vCPUs (Intel Xeon).", "r²SCAN relaxation in a fixed cell for the elastic constants, 3 runs (11 atoms, 100 k-points): from 15 s (1 step) to 17 s (5 steps) on 4 vCPUs, summing to 49 s.", "Together these used 14 vCPU-minutes."]}}